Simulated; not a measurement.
{"formula": "MgPd2Sn2", "space_group": "Pmmn", "property": "plasma frequency and Fermi velocity", "method": {"name": "r²SCAN", "program": "The DFT code and BoltzTraP2 26.3.1", "known_error": "In our tests on 28 metals, its plasma frequencies missed the measured ones by 13% in the median and were mostly too high, most of all in the magnets Fe and FeSn, at 1.7 and 2.6 times the measured."}, "notes": ["BoltzTraP2 interpolated the bands from 1210 irreducible k-points. The sums over the Fermi surface are at 300 K, without spin–orbit coupling. The plasma frequency is Drude's, unscreened. All electrons are taken to have one mean free path λ, which isn't calculated. Correlations that make electrons heavier are left out."], "structure": {"origin_choice": 2, "cell": {"a": 4.51, "b": 4.586, "c": 9.514}, "sites": [["Mg", "2a", 0.25, 0.25, 0.1714], ["Pd", "2b", 0.25, 0.75, 0.0027], ["Pd", "2b", 0.25, 0.75, 0.3326], ["Sn", "2a", 0.25, 0.25, 0.4959], ["Sn", "2a", 0.25, 0.25, 0.8319]], "relaxed_in": "r²SCAN", "starting_structure": "a calculated one from the Alexandria database"}, "values": {"plasma_frequency_eV": 5.41, "rms_fermi_velocity_1e5_m_per_s": 8.78, "resistivity_times_mean_free_path_1e-16_ohm_m2": 15.4, "lowest_plasma_frequency_eV": 3.79, "highest_plasma_frequency_eV": 6.15, "resistivity_times_mean_free_path_along_best_axis_1e-16_ohm_m2": 12.2, "resistivity_times_mean_free_path_along_worst_axis_1e-16_ohm_m2": 29.3}, "ground_state": {"method": "r²SCAN", "program": "dft", "energy_above_hull_meV_per_atom": 0, "magnetic_order": "none"}, "notes_on_the_results": {"notes": ["The plasma frequency is 6.15 eV along a, 5.96 along b and 3.79 along c, with a root mean square of 5.41. On their own k-mesh, these sums have 0.29 states per eV and atom at the Fermi level.", "The resistivity times λ is 12.2 × 10⁻¹⁶ Ω m² along a, 12.6 along b and 29.3 along c, with a harmonic mean of 15.4."]}, "run_times": {"this_property": ["r²SCAN single point with band energies, 7 runs (10 atoms, 216 k-points): from 9 s (bands at 80 k-points) to 31 s (bands at 1,210 k-points) on 16 vCPUs (AMD EPYC), summing to 2.3 min.", "BoltzTraP2, band interpolation and Boltzmann transport, 4 runs (10 atoms): from 8 s (5 bands, 80 irreducible k-points) to 14 s (6 bands, 1,210 irreducible k-points) on 4 vCPUs (AMD EPYC), summing to 38 s.", "Together these used 40 vCPU-minutes."]}}